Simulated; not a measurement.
{"formula": "LiSr3Cd", "space_group": "Cmcm", "property": "optical response and colour of a metal", "method": {"name": "r²SCAN", "program": "dft", "known_error": "In our tests on 21 metals, its reflectance near 633 nm missed the measured one by 4 percentage points in the median, but by 19 to 28 in copper, TiN and AuAl₂, and in an earlier test by 38 in VN."}, "notes": ["The spectrum is that of independent particles, without local fields or spin–orbit coupling. The free electrons' damping isn't calculated, but taken as 0.1 eV. The transitions between bands are smeared by 0.1 eV, and their lifetimes, which would smooth peaks and dips, are left out.", "A reflectance is a flat surface's at normal incidence, and the colour is that of its mirror reflection in daylight. They and ε are means over polarisations. The film is free-standing and has that mean ε, and the sunlight is AM1.5G. The sphere is far smaller than the wavelength, and a value for a range is a mean over photon energy. The dip is the lowest clear local minimum from 390 to 750 nm, and its place is only rough.", "The lowest plasmon is taken as the first energy at which ε₁ rises through zero with an ε₂ under 2, or under 5 if that zero is sharp. The strongest peak of energy loss can lie far higher."], "structure": {"cell": {"a": 5.848, "b": 22.8, "c": 5.852}, "sites": [["Li", "4c", 0, 0.1606, 0.25], ["Sr", "4c", 0, 0.5719, 0.25], ["Sr", "4c", 0, 0.7498, 0.25], ["Sr", "4c", 0, 0.9282, 0.25], ["Cd", "4c", 0, 0.34, 0.25]], "relaxed_in": "r²SCAN", "starting_structure": "a calculated one from the Alexandria database"}, "values": {"unscreened_plasma_energy_of_free_electrons_eV": 3.16, "least_unscreened_plasma_energy_over_polarisations_eV": 2.81, "polarisation_of_plasmon_and_onset": "along a", "lowest_plasmon_eV": 6.14, "interband_onset_eV": null, "reflectance_percent": {"450 nm": 45, "550 nm": 52, "633 nm": 67, "650 nm": 69}, "permittivity_at_633_nm": {"ε1": -6.1, "ε2": 4.4}, "dip_in_reflectance": {"wavelength_nm": 480, "reflectance_percent": 39}, "interband_ε2": {"0.5 eV": 58, "0.75 eV": 23, "1 eV": 15, "1.25 eV": 13, "1.5 eV": 10, "2 eV": 4.2, "3 eV": 4.1, "5 eV": 1.7}, "plasmonic_quality_−ε1/ε2_at_633_nm": 1.4, "colour_CIELAB": {"L*": 78, "a*": 10, "b*": 11, "C*": 15}, "sunlight_absorbed_by_an_opaque_piece_percent": 35, "daylight_through_a_10_nm_film_percent": 63, "width_of_hyperbolic_range_eV": 0.0, "absorption_of_a_small_sphere_in_water_um2_per_um3": {"400 to 700 nm": 53, "700 to 1350 nm": 7.8}, "mean_interband_ε2_from_800_to_2500_nm": 20}, "ground_state": {"method": "r²SCAN", "program": "dft", "energy_above_hull_meV_per_atom": 15, "magnetic_order": "none"}, "notes_on_the_results": {"notes": ["The free electrons' plasma energy is 3.16 eV (3.3 along a, 2.8 along b and 3.3 along c). The plasmon is given for light polarised along a, where the crystal conducts best. With the transitions between bands, the lowest plasmon lies at 6.14 eV, where that polarisation's ε₁ rises through zero and ε₂, with the free electrons' part, is 1.3. By axis, the lowest plasmons are: 6.14 eV along a, 7.86 eV (a zero at 3.68 eV is too damped) along b and 6.04 eV along c.", "Up to 8 eV, the mean ε₂ of the transitions between bands has local peaks of 5.3 at 2.7 eV and 3.5 at 4.0 eV. For light polarised along a, the ε₂ of the transitions between bands is already over 1 at 0.3 eV, the lowest energy that is looked at, so no onset is given. A clear window, in which it stays under 1 just above the plasmon, is looked for only where the plasmon lies under 5 eV.", "At 633 nm, depending on the polarisation, it reflects 68% along a, 64% along b and 68% along c, a contrast of 4 points.", "Between 0.5 and 5 eV, a small sphere of it in water absorbs with its most prominent peak at 4.56 eV, where its cross-section for each volume is 129 μm² per μm³ and ε is −2.1 + 2.3i for the polarisation that absorbs most. The sphere's plasmon needs ε₁ near −3.5 and a small ε₂.", "From 6.04 eV to 6.55 eV, ε₁ is negative for one polarisation and positive for another, and that is the widest of several such stretches. But to count as hyperbolic it has to be larger in size than ε₂ in both, and no such range is 0.05 eV wide. Within that stretch it comes nearest at 6.20 eV, where ε is 0.03 + 1.3i along a, −0.40 + 1.6i along b and 0.12 + 1.4i along c."]}, "run_times": {"this_property": ["r²SCAN single point with independent-particle optics (10 atoms, 160 k-points, 80-point k-mesh for the optics, 187 bands, k·p interpolation between the k-points): 3.0 min on 4 vCPUs (Intel Xeon)."]}}